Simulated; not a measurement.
{"formula": "Ca2Al2O5", "space_group": "Ima2", "property": "point defect", "of": {"defect": "Ca on Al's site", "site": ["Al", "4a", 0, 0, 0.4936]}, "method": {"name": "HSE06 supercell at one k-point, with the atoms relaxed from where r²SCAN left them after a search in PBEsol, and corrected for its size, with r²SCAN's changes of energy in a larger supercell of 216 atoms", "program": "VASP 6.6.1, with our DFT code for the band gap and the permittivities, and pydefect 0.10.1 for the correction", "known_error": "This sort of defect wasn't checked systematically, but donors' levels deeper than 0.1 eV were 0.3 eV from measured ones on average, and anion vacancies' 0.5 eV; it binds localised holes less deeply than our study in r²SCAN, by up to 2 eV in the widest gaps; those tests had no larger supercell and no relaxation in the hybrid."}, "notes": ["Only the nearest neighbours are listed, so longer bonds may be left out. An element's sites are numbered in the order in which the structure lists them.", "The remaining notes are on the crystal's structure and ground state.", "The measured crystal that matches it was made under high pressure, and may be only metastable at normal pressure.", "The gap in r²SCAN is typically 20 to 30% too narrow, by our tests."], "caution": "Some of these results are doubtful; see the notes after them.", "structure": {"cell": {"a": 14.374, "b": 5.404, "c": 5.228}, "sites": [["Ca", "8c", 0.1074, 0.0245, 0], ["Al", "4a", 0, 0, 0.4936], ["Al", "4b", 0.25, 0.5744, 0.0427], ["O", "4b", 0.25, 0.6365, 0.3791], ["O", "8c", 0.0104, 0.7477, 0.2447], ["O", "8c", 0.1412, 0.0562, 0.4792]], "relaxed_in": "r²SCAN", "starting_structure": "a measured one from the Crystallography Open Database"}, "values": {"host_band_gap_eV": 5.35, "stable_charges": [0, -1], "further_charges_may_be_stable": true, "transition_levels": [{"charges": "0/-1", "above_valence_band_eV": 0.61, "below_conduction_band_eV": 4.74}], "capture_of_a_carrier": {"charge_before": 0, "captures": "electron", "zero_phonon_line_eV": 4.74, "relaxation_energy_eV": 1.64, "mean_phonon_energy_meV": 67, "huang_rhys_factor": 24.4, "classical_barrier_to_nonradiative_capture_eV": 1.46, "emission_peak_if_radiative_eV": 3.1, "emission_width_at_300_K_eV": 0.84}}, "ground_state": {"method": "r²SCAN", "program": "our DFT code", "energy_above_hull_meV_per_atom": 0, "magnetic_order": "none"}, "notes_on_the_results": {"notes": ["Charges from +1 to −1 were calculated, in a supercell of 90 atoms whose images lie 11.0 Å apart. There, at one mean-value k-point, away from Γ, VASP relaxed 36 defect structures with PBEsol, and then, with r²SCAN, the best at each charge that the defect held. A relaxation stops, often at its first step in the second functional, once it is predicted to gain under 4 meV more in the first or 8 meV in the second, and that gain is counted. One that runs out of steps may have up to 50 meV left. The size correction (after Kumagai and Oba) uses a static permittivity of 9.8 to 14.3 by axis. Each of two sites of Al had its own search through the charges. The numbers here are for the site Al1, on which the defect costs least in r²SCAN, to within 0.05 eV, at a charge of 0.", "VASP then relaxed the perfect cell and four of the defect's structures in HSE06, on the same lattice. The perfect cell's atoms moved by up to 0.01 Å, which gained 0.01 eV, and the defect's structures were given the same moves beforehand. The valence-band top is the perfect cell's highest level, moved by r²SCAN's step from its k-point to the true top. The gap of 5.35 eV is HSE06's by our DFT code on r²SCAN's structure, plus the 0.05 eV by which relaxing widened it at the cell's k-point.", "With r²SCAN, VASP also relaxed the states that are stable or nearly so in a larger supercell, of 216 atoms whose images lie 14.4 Å apart, and corrected them likewise. That changed their energies by −0.01 eV at 0 and −0.05 eV at −1. HSE06 wasn't run in that cell, and its energies at those charges are given the same changes.", "As the Fermi level rises through the gap, the defect's charge goes from 0 to −1. (0/−1) lies 0.61 eV above the valence-band top and 4.74 eV below the conduction-band bottom. No positive state was found to be stable in the gap (but no starting structure put a second hole into the first one's distortion).", "Counting from the valence-band top, the study from r²SCAN's energies, in HSE06's gap of 5.30 eV on r²SCAN's structure, has (0/−1) at 1.16 eV. That study's energy at a charge of 0 isn't plain r²SCAN's, whose self-interaction tends to spread a carrier. The trapped hole's energy is taken from its orbital, as calculated in the same structure without that carrier.", "At a charge of −1, it has 6 O at 2.10 to 2.33 Å, where Al had 6 O at 1.88 to 2.06 Å. At a charge of 0, with one unpaired electron and 86% of the atoms' spin on two O, it has 6 O at 2.11 to 2.33 Å, where Al had 6 O at 1.88 to 2.06 Å.", "At a charge of +1 it can rearrange, but the best such structure that was found misses being stable by 0.48 eV where it comes nearest: it has 6 O at 2.11 to 2.35 Å, where Al had 6 O at 1.88 to 2.06 Å, and one O atom has moved 2.2 Å off its site, and two O have formed a bond of 1.45 Å.", "The defect's own relaxation in HSE06 gained 0.04 eV at +1, 0.01 eV at 0 and 0.01 eV at −1. With self-interaction taken out, the study in r²SCAN traps a hole 1.16 eV from the valence-band top, at a charge of 0. Methods can differ by half an eV or more on such a carrier, even on one structure.", "At a charge of 0 the defect can capture an electron from the conduction-band bottom, which frees 4.74 eV. The atoms then move, by 2.6 amu^½ Å in mass-weighted distance, and give 1.64 eV to phonons, so the emission peaks at 3.10 eV. Of that relaxation, 0.37 eV is the correction for the cell's size, mostly for the ions' polarisation beyond it. The motion and its forces are only those within the cell. By the forces that set off that motion, the phonons' mean energy is 67 meV, and so the Huang–Rhys factor is 24. That makes the band 0.78 eV wide at half its height in the cold, and 0.84 eV at 300 K. The two states' parabolas cross 1.5 eV up, which is the classical barrier to capture without light. Any error in HSE06's gap passes into these energies. Stiff modes rule the phonons' mean energy, so the Huang–Rhys factor is a lower bound. In our one test, HSE06 put the emission of C in GaN 0.6 eV too low.", "The levels on the other site are only for information, and are from r²SCAN's energies in the first supercell, counted from HSE06's valence-band top. On Al2 it costs 0.17 eV more in mid-gap, and has (0/−1) at 1.32 eV.", "HSE06 often makes so wide a gap too narrow, by a few tenths of an eV or, in the widest, by over 2 eV, so levels may lie further from one edge or both than is given, and one just inside the true gap may be missed."]}, "run_times": {"this_property": ["Our DFT code, r²SCAN single point (18 atoms, 72 k-points): 12 s on 4 vCPUs (AMD EPYC).", "Our DFT code, HSE06 single point with band energies (18 atoms, 32 k-points, bands at 2 k-points): 44 s on 16 vCPUs (AMD EPYC).", "Our DFT code, r²SCAN single point with band energies (18 atoms, 128 k-points, bands at 4 k-points): 16 s on 4 vCPUs (AMD EPYC).", "Our DFT code, r²SCAN DFPT Γ-point phonons, permittivity and Born charges with their ground state (18 atoms, 72 k-points, further k-points of its own for the field's response): 36 s on 16 vCPUs (AMD EPYC).", "pydefect, finite-size charge corrections, 50 runs: 2 to 5 s each on 4 vCPUs (AMD EPYC), summing to 2.1 min.", "Its runs, timed or not, include those on the perfect crystal, and the semilocal search for the defect's structures."]}}